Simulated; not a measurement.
{"formula": "La2NiO3F2", "space_group": "Cccm", "property": "refractive index and optical absorption", "method": {"name": "r²SCAN+U by independent particles, moved to HSE06's gap, without excitons, local fields, phonons or spin–orbit coupling", "program": "dft", "known_error": "We have no test on magnets, and in our tests on 54 other crystals with direct gaps over 1.2 eV, it missed the refractive index measured below the gap by 3% on average."}, "notes": ["In a magnet one shift for all transitions is crude, and those within an ion's own shell, which colour many such crystals, are missing. r²SCAN+U misplaces the f levels of La, so the transitions from or to them are unreliable.", "The onsets share the error of HSE06's gap. In our tests on 44 magnetic insulators of 3d metals, HSE06 missed the measured gap, mostly an edge of absorption, by 0.7 eV on average, and was usually too wide.", "Coordinates of k are in the reciprocal axes of the conventional cell.", "The remaining notes are on the crystal's structure and ground state.", "In our tests on oxides of divalent Mn or Ni, the gap in r²SCAN with a U was mostly too narrow, by up to 1.8 eV.", "r²SCAN+U can choose the wrong magnetic order, or give one to a crystal that really has none."], "structure": {"cell": {"a": 5.802, "b": 12.98, "c": 5.65}, "sites": [["La", "8l", 0.2153, 0.8912, 0], ["Ni", "4e", 0.25, 0.25, 0], ["O", "4a", 0, 0, 0.25], ["O", "8h", 0, 0.2265, 0.25], ["F", "8l", 0.1381, 0.4094, 0]], "relaxed_in": "r²SCAN+U (U = 2.4 eV on Ni)", "starting_structure": "a calculated one from the Open Quantum Materials Database"}, "values": {"refractive_index_at_long_wavelengths": 1.94, "electronic_permittivity": 3.77, "refractive_index_at_589_nm": 1.98, "refractive_index_at_589_nm_by_polarisation": {"along a": 1.98, "along b": 1.96, "along c": 1.99}, "birefringence_at_long_wavelengths": 0.028, "birefringence_at_589_nm": 0.034, "abbe_number": 41, "onset_of_direct_absorption_at_1_per_μm_eV": 4.58, "onset_above_band_gap_eV": 0.19, "onset_of_direct_absorption_at_10_per_μm_eV": 5.2, "direct_absorption_at_589_nm_per_μm": 0, "efficiency_of_an_ideal_solar_cell_0.5_μm_thick_by_direct_absorption_percent": 0.0}, "ground_state": {"method": "r²SCAN+U", "program": "dft", "energy_above_hull_meV_per_atom": 108, "magnetic_order": "antiferromagnetic"}, "notes_on_the_results": {"notes": ["Every transition is moved up by 1.17 eV, which makes the least direct gap 4.50 eV, as in HSE06. The band gap in HSE06 is 4.39 eV, and without phonons nothing is absorbed between the two.", "The transition across r²SCAN+U's least direct gap, at the zone-boundary point k = (0.5, 0.5, 0), is weak: its Kane energy 2|p|²/m is 0.09 eV, as a mean over polarisations (0.00 along a, 0.00 along b and 0.26 along c). The first transition at that point whose mean Kane energy is 1 eV or more lies 0.69 eV higher.", "Some polarisation reaches 1 per μm at 4.51 eV, and at 4.96 eV all of them do, a spread of 0.45 eV. By axis, it is first reached at 4.80 eV along a, 4.96 eV along b and 4.51 eV along c.", "Up to 11 eV, the mean ε₂, smoothed, has peaks of 1.5 at 5.4 eV, 4.7 at 9.2 eV and 5.5 at 10.7 eV."]}, "run_times": {"this_property": ["HSE06 single point with band energies (16 atoms, 36 k-points, bands at 3 k-points, spin-polarised): 45 s on 16 vCPUs (AMD EPYC).", "r²SCAN+U single point with independent-particle optics, 2 runs (16 atoms, 200 k-points, spin-polarised): 41 s (1 k-point for the optics, 84 empty bands) and 15 min (105 empty bands) on 16 vCPUs (AMD EPYC).", "Together these used 4.4 vCPU-hours."]}}